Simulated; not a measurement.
{"formula": "Ac2FeIrO8", "space_group": "P-1", "property": "band gap", "method": {"name": "HSE06, without phonons or spin–orbit coupling", "program": "dft", "known_error": "In our tests on 44 magnetic insulators of 3d metals, HSE06 missed the measured gap, mostly an edge of absorption, by 0.7 eV on average, and was usually too wide."}, "notes": ["Whether the gap is direct is judged in the zone of the magnetic cell, which is twice as large as the crystal's primitive cell and folds its bands.", "Spin–orbit coupling, which is left out, may change this gap.", "An atomic sphere holds only a third to three quarters of a 4d or 5d ion's spin.", "The remaining notes are on the crystal's structure and ground state.", "The magnetic orders were compared without spin–orbit coupling, which is strong on Ir, and can change which is lowest.", "r²SCAN+U can choose the wrong magnetic order, or give one to a crystal that really has none."], "caution": "Some of these results are doubtful; see the notes after them.", "values": {"band_gap_eV": 1.32, "gap_type": "indirect", "least_direct_gap_eV": 1.4, "band_gap_with_spin_orbit_eV": null, "sizes_of_the_largest_moments_within_atomic_spheres_μB": {"Fe": 3.15, "Ir": 1.05, "O": 0.35}}, "structure": {"cell": {"a": 4.338, "b": 5.538, "c": 6.912, "alpha": 93.1, "beta": 89.93, "gamma": 94.95}, "sites": [["Fe", "1a", 0, 0, 0], ["Ac", "2i", 0.2858, 0.5196, 0.7399], ["Ir", "1b", 0, 0, 0.5], ["O", "2i", 0.1817, 0.3017, 0.0461], ["O", "2i", 0.2243, 0.7656, 0.362], ["O", "2i", 0.2084, 0.982, 0.7589], ["O", "2i", 0.2663, 0.272, 0.432]], "relaxed_in": "r²SCAN+U (U = 2.5 eV on Fe)", "starting_structure": "a calculated one from the Alexandria database"}, "ground_state": {"method": "r²SCAN+U", "program": "dft", "energy_above_hull_meV_per_atom": 173, "band_gap_eV": 0.29, "band_gap_with_spin_orbit_eV": 0.26, "magnetic_order": "antiferromagnetic"}, "notes_on_the_results": {"notes": ["HSE06 can hold up moments and open a false gap in a compound of a 4d or 5d metal that is really a metal, as many ruthenates and molybdates are.", "HSE06 with spin–orbit coupling isn't set up here for magnets. The change that the coupling makes in r²SCAN+U would leave a gap of 1.29 eV, but what it does to this partly filled shell there needn't hold in HSE06.", "The remaining notes are on the crystal's structure and ground state.", "Started from a learned potential's guess instead, DFT relaxes the crystal into another form, with space group P-1 and 14.00 Å³ per atom, which is 31 meV per atom lower, and which the energy above the hull doesn't count."]}, "run_times": {"this_property": ["HSE06 single point with band energies, 2 runs (24 atoms, 12 k-points, spin-polarised): 1.7 min (bands at 8 k-points) and 1.8 min (bands at 7 k-points) on 32 vCPUs (Intel Xeon)."]}}